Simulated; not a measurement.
{"fragment": "SiCl4", "formula": "SiCl4", "covered_by": "O*, 22 in the cell, or 16.3 a nm²", "face": "Mo₃Si(110)", "about": "Part of a network of reactions for the thermal atomic layer deposition of Mo3Si on itself. The slab was cut from the crystal at rev-vdW-DF2's lattice (a = 4.891 Å), and is 6.7 Å thick, with its lowest 44% of atoms held and Si outermost. In rev-vdW-DF2 it had the lowest surface energy of 15 endings of 5 low-index faces that aren't polar, each in its smallest cell, at chemical potentials midway between those of the film's equilibria with its two neighbouring solids. In rev-vdW-DF2's tests of this slab with Cl, CO and an adatom, a finer k-mesh than the energies' moved an energy of adsorption by up to 0.008 eV (0.5%), a wider cell (where the site was the same) by 0.005 eV (0.3%), and more held layers by 0.05 eV (3.1%), where the percentages are of those energies' mean size.", "method": "Plane-wave PAW DFT in our DFT code. rev-vdW-DF2 made the structures and vibrations, from starts that learned potentials proposed, and r²SCAN+rVV10, optB88-vdW and RPBE are single points on those structures. optB88-vdW is close kin to rev-vdW-DF2, so their agreement shows little. RPBE has no dispersion, so it binds large fragments too weakly, to the slab and to each other. A star marks what is adsorbed. Energies are electronic, with no zero-point energy unless they say so. PET-MAD ran with D3 dispersion. The slab is Mo48Si24, with its lowest 32 atoms held, in a cell of 1.35 nm² by 27.5 Å, with a dipole correction. Its k-mesh is 2×2 shifted for structures and 3×3 shifted for energies, which are extrapolated from a Gaussian smearing of 0.2 eV. Each energy had a search for lower electronic states. rev-vdW-DF2's also tested for a magnet, and the other methods have spin only where it found one. In a bond or a structure the slab's atoms are marked (s) and the layer's (l), and z is from the slab's highest atom under the layer alone. Atoms count as bonded within 1.22 times the sum of their covalent radii plus 0.1 Å, and hollows of different stacking aren't told apart. Wavenumbers are with the slab held still, so by the reduced mass the stretch of a bond to one of its atoms is too low, by up to about half where that atom is much the lighter. The layer is held still too, so the stretch of a heavy atom's bond to one of its light atoms can be several times too low. The layer's copies are spectators, and whatever the equation names is added to them. Every structure has that same count, which stay whole on the slab but are arranged anew, and its energy is taken against the layer alone, as its own search arranged it, which needn't be the lowest way. What is added can squeeze the spectators into the rest of a small cell, which can cost more than on a wide face at this coverage. Only a metal atom that is added, bare or in a complex, may bond to spectators, and not if one of its ligands is their like. Any other bond to one counts as another species, and so as another step. Whether such a layer would form, or last at a process's temperature, isn't tested here.", "the_layer_alone_in_rev-vdW-DF2": {"copies_by_their_bonds": {"O to 2 Mo and 1 Si": 15, "O to 1 Mo and 1 Si": 4, "O to 2 Si": 2, "O to 3 Mo and 1 Si": 1}, "copies_under_a_slab_atom": 1, "it_rebuilds_the_face": "It moves atoms of the slab by up to about 1.4 Å."}, "known_errors": ["Against 9 binding energies of H, O and small molecules on Ru, Rh and Ir, derived from measurements, the mean absolute error was 0.33 eV (29% of the mean size) in rev-vdW-DF2, 0.49 (43%) in r²SCAN+rVV10, 0.33 (29%) in optB88-vdW and 0.29 (25%) in RPBE. In rev-vdW-DF2, all of them were too strong. RPBE's error is mostly that of NH₃ and two alkanes, which it binds too weakly or not at all. In rev-vdW-DF2, 7 differences between them of over 0.2 eV (0.61 on average) were 25% off, and 100% had the right sign. So rev-vdW-DF2 missed our pass mark (0.2 eV and 25%, with differences under 50% off and 85% right in sign). Trends between faces are barely tested. No measured case had a halogen, a precursor or a large ligand, or was on Mo or a compound.", "That check is of clean faces. Among spectators only two values were checked, water's binding among O on Ru and CO's barrier to burning among O on Rh (with 0.44 of a layer, against the measured 0.5), and the mean absolute error was 0.18 eV (20% of the mean size) in rev-vdW-DF2, 0.33 (37%) in r²SCAN+rVV10, 0.18 (21%) in optB88-vdW and 0.27 (30%) in RPBE. These are too few for a pass.", "A lower arrangement may exist. A fragment that is no step's reactant has seldom had such a start.", "Of 161 random states and tops on covered faces, a search twice as long from another seed found one lower by over 0.1 eV for 29 (18%), by 1.12 eV at most, and only a higher one for 25. It found one for 1 of the 2 that had none.", "In 14 random cases with no spin in the narrower cells, VASP's r²SCAN+rVV10 gave the saddles' heights over their two ends within 0.008 eV of this program's on average (1.0% of their mean size), and 0.04 eV at worst."], "search": "The learned potential PET-MAD relaxed 112 starts, and then 96 changes to the lowest. The starts brought the free molecule down onto the layer or into a hole in it, or took its poses from the clean face, so a lower form may lie behind a barrier. Some were set aside, as two spectators came within bonding distance (12 starts); one of the slab's atoms left its site (6 starts). Another learned potential relaxed the lowest again. DFT relaxed 5 of the proposed structures.", "reaction": "SiCl4(g) → SiCl4*", "its_energy_eV": {"covered": {"rev-vdW-DF2": -0.42, "r²SCAN+rVV10": -0.48, "optB88-vdW": -0.58, "RPBE": 0.24, "range": "0.82 eV, 191% of their mean size (0.16 eV without RPBE)", "signs": "differ, but only by RPBE's"}, "clean": {"rev-vdW-DF2": -0.43, "r²SCAN+rVV10": -0.47, "optB88-vdW": -0.54, "RPBE": 0.3}}, "rise_from_the_clean_face_eV": {"rev-vdW-DF2": 0.01, "r²SCAN+rVV10": -0.01, "optB88-vdW": -0.04, "RPBE": -0.06, "range": "0.07 eV, of values near zero (0.05 eV without RPBE)", "signs": "too near zero to tell"}, "in_rev-vdW-DF2": {"bonded": "it lies clear of the slab", "bonded_on_the_clean_face": "no bond to the slab", "bonds_to_the_slab_Å": "none, and the nearest contact is 3.47 Å", "own_bonds_Å": {"Cl1–Si2": 2.03, "Si2–Cl3": 2.04, "Si2–Cl4": 2.05, "Si2–Cl5": 2.03}, "bader_charge_e": 0.03, "bader_charges_e": {"Cl1": -0.71, "Si2": 2.87, "Cl3": -0.71, "Cl4": -0.71, "Cl5": -0.71}, "work_function_eV": {"the_layer_alone": 6.17, "with_it": 6.08}, "wavenumbers_cm-1": "9 16 22 35 43 50 140 143 205 208 209 395 574 587 595", "to_the_nearest_spectators_Å": ["Cl4–O(l) 3.27", "Cl5–O(l) 3.32", "Cl5–O(l) 3.44"], "structure_Å": "Cl1 0.00 0.00 5.53; Si2 -0.28 -0.04 3.52; Cl3 -0.25 -1.98 2.88; Cl4 1.22 1.02 2.63; Cl5 -2.07 0.80 3.05; O(l) 2.22 0.95 -0.49; O(l) -3.11 2.53 0.42; O(l) -3.32 0.17 -0.10"}, "doubts": ["Some of these results are doubtful; see the notes after them."], "notes_on_the_results": {"doubts": ["SiCl4*, with the layer, moves an atom of the slab by about 1.69 Å, so it doesn't simply lie on the face as that was cut."]}, "run_times": ["a search for a fragment's layers with the learned potential PET-MAD (104 atoms): 3,660 s on 16 vCPUs (AMD EPYC).", "anneals by molecular dynamics, and relaxations with a learned potential, and not DFT (94 atoms): 89 s on one shared H100.", "relaxations with a learned potential, and not DFT, 2 runs (94 to 99 atoms): 2 to 4 s each on one shared H100.", "rev-vdW-DF2 relaxation of a slab in our DFT code, 10 runs (94 to 99 atoms): 78 to 451 s each on 16 vCPUs (AMD EPYC, Intel Xeon).", "rev-vdW-DF2 single point on a slab in our DFT code, with a search for lower electronic states, 6 runs (94 to 99 atoms): 31 to 1,014 s each on 16 vCPUs (AMD EPYC, Intel Xeon).", "a search for a fragment's poses with the learned potential PET-MAD (77 atoms): 465 s on 16 vCPUs (AMD EPYC).", "a search for a fragment's poses among spectators with the learned potential PET-MAD (99 atoms): 896 s on 16 vCPUs (AMD EPYC).", "r²SCAN+rVV10 single point on a slab in our DFT code, with a search for lower electronic states, 3 runs (94 to 99 atoms): 302 to 549 s each on 16 vCPUs (Intel Xeon).", "optB88-vdW single point on a slab in our DFT code, with a search for lower electronic states, 3 runs (94 to 99 atoms): 106 to 212 s each on 16 vCPUs (AMD EPYC, Intel Xeon).", "RPBE single point on a slab in our DFT code, with a search for lower electronic states, 3 runs (94 to 99 atoms): 52 to 189 s each on 16 vCPUs (AMD EPYC, Intel Xeon).", "rev-vdW-DF2 force constants of an adsorbate by finite differences in our DFT code (99 atoms): 1,243 s on 16 vCPUs (Intel Xeon)."]}